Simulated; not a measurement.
{"formula": "C13H12Cl2O6Zn", "space_group": "P-1", "property": "relaxed structure and formation energy", "method": {"name": "r²SCAN+rVV10", "program": "dft", "known_error": "On molecular and organic crystals with hydrogen in our tests, none with a Hubbard U, it put 14 formation energies 0.1 eV per atom below their measured enthalpies, and made volumes 5% too small, on average. Its competing phases and elements may have used any of our builds. Put on one zero, their energies agreed within 0.13 meV per atom in nine of ten, but about one magnetic run in fifty ended in another state."}, "notes": ["The hull is built from a list of measured and predicted phases of these elements, in the same method. Most of those were relaxed by a learned potential and then loosely by DFT, which in a few left the potential's cell as it was.", "The formation energy leaves out zero-point energy, which matters with so much hydrogen.", "The cohesive energy is relative to free atoms, and not to free molecules.", "An organic compound can lie far above the hull and still keep, since its bonds change only over high barriers.", "The groups are judged by their atoms' distances, and leave out bonds to metals.", "A label such as H1 counts that element's sites, in the structure's order.", "The formation energy is relative to hcp Zn, H₂ molecules, graphite, O₂ molecules and Cl₂ molecules.", "Our list of phases has no other structure of this formula, so none was compared.", "In a crystal of molecules, the gap in r²SCAN+rVV10 was typically 35 to 45% narrower than by G₀W₀ in our tests."], "caution": "Some of these results are doubtful; see the notes after them.", "values": {"formation_energy_eV_per_atom": -0.395, "energy_above_hull_meV_per_atom": 298, "cohesive_energy_eV_per_atom": 4.8, "band_gap_eV": 2.58, "gap_is_direct": false, "least_direct_gap_eV": 2.63, "density_g_per_cm3": 1.85, "volume_Å3_per_atom": 10.59, "magnetic_order": "none", "covalent_groups_of_non_metals_per_formula_unit": {"C6H5O3": 2, "CH2Cl2": 1}, "dimensions_of_bonding": 0, "is_polar": false, "nearest_neighbours_Å": {"H–C": 1.08, "C–O": 1.27, "C–Cl": 1.78, "Zn–O": 1.99}, "neighbours": {"Zn": "5 O at 1.99 to 2.19 Å", "H1, H2, H3, H4, H5, H6, H7, H8, H9, H10, H11 and H12": "1 C at 1.08 to 1.10 Å", "C1": "2 H at 1.08 and 1.09 Å (113° apart) and 2 Cl at 1.78 and 1.79 Å (Cl–C–Cl 112°)", "C2, C4, C5, C10, C12 and C13": "1 O at 1.27 to 1.36 Å and 2 C at 1.37 to 1.48 Å", "C3 and C11": "3 H at 1.09 to 1.10 Å and 1 C at 1.48 Å", "C6 and C9": "1 H at 1.08 Å, 1 O at 1.33 Å and 1 C at 1.35 to 1.36 Å (O–C–C 122°)", "C7 and C8": "1 H at 1.08 Å and 2 C at 1.35 to 1.41 Å (C–C–C 119 to 120°)", "O1": "1 C at 1.33 Å and 2 Zn at 2.00 and 2.19 Å", "O2, O3 and O6": "1 C at 1.27 to 1.31 Å and 1 Zn at 1.99 to 2.02 Å (C–O–Zn 108 to 115°)", "O4 and O5": "2 C at 1.33 to 1.36 Å (121° apart)", "Cl1 and Cl2": "1 C at 1.78 to 1.79 Å"}, "shortest_distances_of_other_pairs_Å": {"Zn–Zn": 3.13}, "lowest_mixture_of_other_formulas": [{"formula": "C", "share_of_atoms": 0.382}, {"formula": "ZnCl2·3H2O", "space_group": "P-1", "share_of_atoms": 0.353, "formation_energy_eV_per_atom": -1.164, "structure_is_from": "the Materials Project"}, {"formula": "H2O", "space_group": "R-3", "share_of_atoms": 0.265, "formation_energy_eV_per_atom": -1.067, "structure_is_from": "the Materials Project"}], "energy_above_that_mixture_meV_per_atom": 298}, "structure": {"cell": {"a": 7.297, "b": 7.479, "c": 14.488, "alpha": 104.85, "beta": 97.55, "gamma": 105.33}, "sites": [["Zn", "2i", 0.0977, 0.0174, 0.106], ["H", "2i", 0.0025, 0.511, 0.2085], ["H", "2i", 0.0381, 0.1563, 0.7092], ["H", "2i", 0.0537, 0.7615, 0.6868], ["H", "2i", 0.0854, 0.0117, 0.5996], ["H", "2i", 0.2079, 0.4478, 0.2475], ["H", "2i", 0.2304, 0.6962, 0.2579], ["H", "2i", 0.2357, 0.846, 0.8602], ["H", "2i", 0.317, 0.2791, 0.4455], ["H", "2i", 0.352, 0.5266, 0.8704], ["H", "2i", 0.3985, 0.0886, 0.4661], ["H", "2i", 0.4687, 0.8196, 0.0199], ["H", "2i", 0.4424, 0.6703, 0.4881], ["C", "2i", 0.101, 0.1568, 0.6453], ["C", "2i", 0.125, 0.3511, 0.0366], ["C", "2i", 0.1592, 0.5459, 0.2127], ["C", "2i", 0.1773, 0.3484, 0.9438], ["C", "2i", 0.2009, 0.5188, 0.1137], ["C", "2i", 0.2086, 0.7858, 0.7073], ["C", "2i", 0.3053, 0.5216, 0.9378], ["C", "2i", 0.3102, 0.8327, 0.8], ["C", "2i", 0.3721, 0.6808, 0.0175], ["C", "2i", 0.3959, 0.1569, 0.2665], ["C", "2i", 0.4435, 0.2277, 0.4504], ["C", "2i", 0.487, 0.1372, 0.1831], ["C", "2i", 0.5127, 0.2053, 0.3579], ["O", "2i", 0.0003, 0.1906, 0.0417], ["O", "2i", 0.1062, 0.1939, 0.8715], ["O", "2i", 0.2082, 0.1262, 0.2516], ["O", "2i", 0.3218, 0.681, 0.1028], ["O", "2i", 0.2931, 0.7671, 0.6307], ["O", "2i", 0.3802, 0.0915, 0.0981], ["Cl", "2i", 0.0202, 0.7334, 0.4286], ["Cl", "2i", 0.3534, 0.285, 0.6862]], "relaxed_in": "r²SCAN+rVV10", "before_relaxation": {"source": "a measured one from the Crystallography Open Database", "space_group": "P-1", "cell": {"a": 7.469, "b": 7.74, "c": 14.296, "alpha": 100.83, "beta": 96.86, "gamma": 106.8}, "sites": [["Zn", "2i", 0.0926, 0.0011, 0.103], ["H", "2i", 0.0107, 0.4895, 0.2084], ["H", "2i", 0.0624, 0.1709, 0.6981], ["H", "2i", 0.1033, 0.8106, 0.7028], ["H", "2i", 0.1354, 0.0741, 0.6078], ["H", "2i", 0.1819, 0.4144, 0.2394], ["H", "2i", 0.22, 0.6324, 0.2515], ["H", "2i", 0.2588, 0.8817, 0.8553], ["H", "2i", 0.3181, 0.2621, 0.4345], ["H", "2i", 0.346, 0.5387, 0.8774], ["H", "2i", 0.3722, 0.09, 0.4621], ["H", "2i", 0.4448, 0.783, 0.0083], ["H", "2i", 0.4745, 0.7066, 0.5066], ["C", "2i", 0.1222, 0.1926, 0.6414], ["C", "2i", 0.123, 0.3412, 0.0362], ["C", "2i", 0.1471, 0.5088, 0.2113], ["C", "2i", 0.1772, 0.3512, 0.9436], ["C", "2i", 0.1905, 0.4939, 0.1115], ["C", "2i", 0.2354, 0.8255, 0.7138], ["C", "2i", 0.3039, 0.5251, 0.9365], ["C", "2i", 0.3252, 0.8683, 0.8031], ["C", "2i", 0.3623, 0.668, 0.0143], ["C", "2i", 0.3809, 0.1261, 0.2595], ["C", "2i", 0.4205, 0.2076, 0.4429], ["C", "2i", 0.4712, 0.1047, 0.1782], ["C", "2i", 0.4885, 0.1738, 0.352], ["O", "2i", 0.0012, 0.1795, 0.0412], ["O", "2i", 0.1122, 0.2111, 0.8724], ["O", "2i", 0.1939, 0.0992, 0.2456], ["O", "2i", 0.3102, 0.6573, 0.1], ["O", "2i", 0.3203, 0.8005, 0.6345], ["O", "2i", 0.3734, 0.0616, 0.0944], ["Cl", "2i", 0.0254, 0.7357, 0.4379], ["Cl", "2i", 0.349, 0.3602, 0.6811]]}}, "measured": ["Measured at 100 K: a = 7.469 Å, b = 7.740 Å, c = 14.296 Å, α = 100.83°, β = 96.86° and γ = 106.80° (Petrus and Sobota, Organometallics, 2012; COD 4078685). The relaxed volume is 5.7% smaller. In the measured cell, the relaxed fractional coordinates put the farthest atom 0.61 Å from its measured place."], "notes_on_the_results": {"notes": ["DFT reaches this structure both by itself and after a learned potential has taken the relaxation's first steps. No distortion of lower symmetry was looked for, except any that an order of spins or orbitals brings, so the crystal may be unstable against one.", "The crystal's relaxation moved far from the starting structure.", "Its volume ends 6% smaller than in the measured structure from which it began. The calculation leaves out thermal and zero-point expansion.", "Through its 5 O, Zn shares an edge with 1 Zn. That count leaves out C and Cl.", "The strongest bonds, judged by their lengths, form separate Zn₂H₂₀C₂₄O₁₂ and CH₂Cl₂ groups, and the shortest contact between those is H–O at 2.27 Å. Between atoms other than H it is C–O at 2.97 Å.", "No moments survive from a start with parallel spins.", "The band gap is indirect, from the zone-boundary point k = (0.5, −0.5, 0) to the zone-boundary point k = (0, 0.5, 0). The least direct gap lies at the zone-boundary point k = (0, 0, 0.5). Here k is in the reciprocal axes of the conventional cell."]}, "run_times": {"relaxation_and_ground_state": ["The learned potential PET-MAD, first guess at the structure, which DFT may not use (68 atoms): 68 s on 4 vCPUs (AMD EPYC).", "r²SCAN+rVV10 single point, 2 runs (68 atoms, 18 k-points, spin-polarised): 37 to 38 s each on 16 vCPUs (Intel Xeon).", "r²SCAN+rVV10 relaxation, 5 runs (68 atoms): from 12 s (18 k-points, 2 steps) to 97 s (18 k-points, 18 steps) on 16 vCPUs, summing to 3.4 min.", "r²SCAN+rVV10 single point with band energies, 2 runs (68 atoms, 18 k-points): 15 s (bands at 37 k-points) and 22 s (bands at 74 k-points) on 16 vCPUs (AMD EPYC).", "Together these used 89 vCPU-minutes."]}}